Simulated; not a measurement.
{"formula": "RbNaPu2I8", "space_group": "P2/m", "property": "Bader charges", "method": {"name": "r²SCAN+U (U = 1 eV on Pu), with Bader's analysis of the density", "program": "our DFT code", "known_error": "In our tests on over 100 crystals, our DFT code's and VASP's mean charges of an element differed by 0.01 e in the median, and by about 0.3 e at most, in perchlorates, where our DFT code's match a calculation with all the electrons."}, "notes": ["Sites are numbered by element in the order of the structure's list, and are given only where an element's atoms differ by 0.05 e or more.", "A Bader charge is not an oxidation state: in a salt it's usually smaller, and in an alloy it also counts how the atoms share the space.", "Our own script averages the atoms' charges, and gives any maximum of the density on a bond between two like atoms of a non-metal or metalloid to those atoms.", "The values leave out spin–orbit coupling.", "The remaining notes are on the crystal's structure and ground state.", "r²SCAN+U can choose the wrong magnetic order, or give one to a crystal that really has none."], "caution": "The crystal's structure or ground state is in some doubt; see the notes after the results.", "values": {"mean_charges_e": {"Rb": 0.83, "Na": 0.88, "Pu": 1.82, "I": -0.67}, "charges_of_unlike_sites_e": {"I1": -0.65, "I2": -0.64, "I3": -0.69}, "mean_basin_volumes_Å3": {"Rb": 29.9, "Na": 11.3, "Pu": 23.5, "I": 57.1}}, "structure": {"cell": {"a": 7.479, "b": 9.587, "c": 7.908, "beta": 93.47}, "sites": [["Rb", "1a", 0, 0, 0], ["Na", "1b", 0, 0.5, 0], ["Pu", "2l", 0.5, 0.2565, 0.5], ["I", "2m", 0.2748, 0, 0.6278], ["I", "2n", 0.2654, 0.5, 0.6423], ["I", "4o", 0.2669, 0.2732, 0.1698]], "relaxed_in": "r²SCAN+U (U = 1 eV on Pu)", "starting_structure": "a calculated one from the Alexandria database"}, "ground_state": {"method": "r²SCAN+U", "program": "our DFT code", "energy_above_hull_meV_per_atom": 51, "magnetic_order": "ferromagnetic", "kind_of_order_is_decided_in_this_method": false}, "notes_on_the_results": {"notes": ["The basins leave out 4% of the cell, where the density is under 0.001 electrons per bohr³.", "The remaining notes are on the crystal's structure and ground state.", "The ground state's moments on plutonium are the spins alone, without the orbital moments that spin–orbit coupling brings. The real moments on plutonium, and their order, may be quite different, or they may vanish.", "The magnetic order is undecided, since the lowest states are too close to rank with confidence.", "The gap depends on the order: in r²SCAN+U and on the same k-points, another state, with opposed spins and no net moment, has a gap that is 0.21 eV wider."]}, "run_times": {"this_property": ["Our DFT code, r²SCAN+U single point with Bader charges (12 atoms, 108 k-points, spin-polarised): 2.6 min on 16 vCPUs (Intel Xeon)."]}}